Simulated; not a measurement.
{"formula": "Ga2BiP", "space_group": "I-42d", "property": "Bader charges", "method": {"name": "r²SCAN+rVV10, with Bader's analysis of the density", "program": "our DFT code", "known_error": "In our tests on over 100 crystals, our DFT code's and VASP's mean charges of an element differed by 0.01 e in the median, and by about 0.3 e at most, in perchlorates, where our DFT code's match a calculation with all the electrons."}, "notes": ["A Bader charge is not an oxidation state: in a salt it's usually smaller, and in an alloy it also counts how the atoms share the space.", "Our own script averages the atoms' charges, and gives any maximum of the density on a bond between two like atoms of a non-metal or metalloid to those atoms.", "The values leave out spin–orbit coupling.", "The remaining notes are on the crystal's structure and ground state.", "Without spin–orbit coupling, the gap in r²SCAN+rVV10 of a compound of Pb, Bi or Po can be far wider than the real one, as it is in PbTe and Bi₂Te₃.", "With spin–orbit coupling a gap in r²SCAN+rVV10 is usually too narrow, so it needn't be nearer the real one than the gap without."], "values": {"mean_charges_e": {"Ga": 0.6, "Bi": -0.32, "P": -0.87}, "mean_basin_volumes_Å3": {"Ga": 18.3, "Bi": 36.6, "P": 26.8}}, "structure": {"cell": {"a": 5.877, "c": 11.577}, "sites": [["Ga", "8d", 0.298, 0.25, 0.125], ["Bi", "4a", 0, 0, 0], ["P", "4b", 0, 0, 0.5]], "relaxed_in": "r²SCAN+rVV10", "starting_structure": "a calculated one from the Alexandria database"}, "ground_state": {"method": "r²SCAN+rVV10", "program": "our DFT code", "energy_above_hull_meV_per_atom": 57, "magnetic_order": "none"}, "run_times": {"this_property": ["Our DFT code, r²SCAN+rVV10 single point with Bader charges (8 atoms, 200 k-points): 23 s on 4 vCPUs (AMD EPYC)."]}}